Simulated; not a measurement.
{"formula": "CsLiPuSe3", "space_group": "Cmcm", "property": "altermagnetism and spin splitting", "method": {"name": "r²SCAN+rVV10", "program": "dft", "known_error": "Its classing of a given order agreed with a second analysis for all 137 antiferromagnets in our tests, so it is as sure as the calculated order and structure."}, "notes": ["These values belong to the calculated collinear order, which may well not be the real one, and another order would have others.", "The values leave out spin–orbit coupling.", "The remaining notes are on the crystal's structure and ground state.", "A partly filled 5f shell has several states in r²SCAN, and a calculation can end in one that is up to 0.1 eV per atom above the lowest, with another gap and another ranking of the magnetic orders.", "The moments on plutonium are the spins alone, without the orbital moment, which opposes the spin and is usually as large or larger. The real moments on plutonium, and their order, may be quite different, or they may vanish. With five 5f electrons plutonium's real moment is about 1 μB at most, and with six it is zero, so a larger spin here doesn't mean a larger real moment.", "r²SCAN puts the filled 5f levels of plutonium too high and the empty ones too low, so the real gap may be much wider than r²SCAN's.", "The ground state's band edges weren't searched for again with spin–orbit coupling, so its gap with that may be too wide. The ground state's two gaps alone don't show whether spin–orbit coupling has inverted the bands.", "r²SCAN+rVV10 can choose the wrong magnetic order, or give one to a crystal that really has none."], "caution": "The crystal's structure or ground state is in some doubt; see the notes after the results.", "values": {"is_altermagnet": false, "largest_spin_moment_within_a_sphere_μB": 4.19, "best_other_order_less_best_altermagnet_meV_per_magnetic_atom": -12}, "structure": {"cell": {"a": 4.259, "b": 15.264, "c": 10.925}, "sites": [["Cs", "4c", 0, 0.2594, 0.25], ["Li", "4c", 0, 0.5398, 0.25], ["Pu", "4a", 0, 0, 0], ["Se", "4c", 0, 0.9504, 0.25], ["Se", "8f", 0, 0.3825, 0.5468]], "relaxed_in": "r²SCAN+rVV10", "starting_structure": "a calculated one from the Open Quantum Materials Database"}, "ground_state": {"method": "r²SCAN+rVV10", "program": "dft", "energy_above_hull_meV_per_atom": 0, "magnetic_order": "antiferromagnetic", "kind_of_order_is_decided_in_this_method": false}, "notes_on_the_results": {"notes": ["In the calculated order, spins are parallel out to 6.93 Å, and opposed in all of the Pu–Pu pairs at 7.92 Å and in none at 8.52 Å. The real crystal's pattern can be another.", "It isn't an altermagnet, since a translation takes one spin's atoms to the other's, which makes the two spins' bands the same at every k-point. Of the orders that were searched, the best altermagnet lies 12 meV per Pu higher. That compares the best order of each sort on the structure and k-points of the search's rougher runs, and so leaves out what each gains by relaxing.", "The remaining notes are on the crystal's structure and ground state.", "The magnetic order is undecided, since the lowest states are too close to rank with confidence."]}}